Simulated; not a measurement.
{"property": "hyperfine couplings of a paramagnetic defect, as ESR and ENDOR would see them", "host": "α-Al₂O₃", "formula": "Al2O3", "defect": "Ga on a site of Al next to La on a site of Al", "symbol": "Ga_Al–La_Al", "charge": -1, "spin_S": "1/2", "method": "Every coupling is calculated by DFT, and not measured, in the plane-wave PAW program VASP 6.6.1 (a patched build), with the tensors as in Szász, Hornos, Marsman and Gali (Phys. Rev. B 88, 075202). Each is under its method's name: the screened hybrid HSE06; DD-PBE0, an unscreened hybrid with a share of 1/ε∞ = 0.322 of exact exchange (with ε∞ from r²SCAN in our DFT code); the meta-GGA r²SCAN; or the GGA PBEsol. With less exact exchange a trapped carrier tends to spread further. The cell has 190 sites, on r²SCAN's lattice from our DFT code, with the Γ point alone, a cutoff of 405 eV and the PAW files Al_GW, Ga_d_GW, La_GW and O. The starting structure and the spin came from an earlier search over sites, shapes and spins, in r²SCAN and HSE06 in our DFT code. HSE06 relaxed it at that spin, aiming at forces under 0.05 eV/Å. Each method was then made self-consistent at that one structure and spin, from HSE06's orbitals. The contact term includes VASP's perturbative term for the core's polarisation at O, which VASP finds with a GGA's potential in every method. It leaves out the frozen core's polarisation at Al, Ga and La. No quadrupole coupling is given for La, as the field gradient there depends too much on the PAW file or on spin–orbit coupling. The calculation is scalar-relativistic, with no spin–orbit coupling, and so has no g shift and no orbital term. It has no vibrations either. Nuclear spins, moments and abundances are from EasySpin's table, after Stone (IAEA INDC(NDS)-0658 and 0650).", "lab_check": "For nuclei other than transition-metal guests' own, the method passed its check against 73 measured couplings of 45 centres: HSE06's median error in a coupling's size was 7%, with 65 within 30%. DD-PBE0's was 7%, r²SCAN's 10% and PBEsol's 19%. HSE06's median error in 16 measured quadrupole couplings' sizes was 8%, and 58 of 71 centres had the point group of their source's model. Signs weren't checked, and many of the measured values were read from abstracts or from others' tables. Another 8 measured centres have no finished calculation.", "known_error": "In tests in HSE06 on a few centres, the largest coupling of the atom with the most spin changed by up to 7% in a cell twice as large (5 centres, in SiC, AlN, Si₃N₄ and HfO₂), by up to 3% with a higher cutoff and finer grids (9 centres), and by under 1% when relaxed further (10). In the first two of those tests, weaker couplings changed by up to 11% and 6%. All of those were at the Γ point. For five more centres in smaller cells of InGaZnO₄, In₂O₃ and ZnO, three of them at a mean-value point, the higher cutoff and finer grids changed none by over 4%. In narrower gaps the spin reaches further, and the errors are larger: for Se⁺ in Si, in PBEsol, 512 sites on a mesh changed the nearest Si's coupling by about 20%, and a weaker one by over a factor of two. Each PAW file was tested on a few small radicals or free ions, against all-electron X2C in PySCF in the same functional, with the coupling's operator by our own code. Each isotope below has VASP's error in a for the worst test with s-like spin, and for the worst with pure p or d spin, whose a comes from polarisation alone, where there was such a test. Those errors are percentages of the all-electron HSE06 value, and a positive one lies on the side away from zero. With p or d spin, much of r²SCAN's and PBEsol's difference from HSE06 in a is this error in the core's treatment, so b and the atoms' spins compare the functionals more fairly. The field gradients weren't tested in that way. Quadrupole couplings of B, Zn, Ga, Ge and In may be somewhat off. Searching 61 defects again, with three times the random moves, found a lower state at 7 of their 183 stable charges (4%).", "definitions": "Couplings are for H = S·A·I, with the state's whole spin S, and include the sign of the isotope's magnetic moment. The isotropic part a is the contact term. The axial part b is half of the dipolar principal value of largest size, so an axial tensor has a + 2b along its axis and a − b across it. At g = 2, 28.0 MHz splits a line by 1 mT. Vzz is the electric field gradient's principal value of largest size, and η is |Vxx − Vyy|/|Vzz|. In the methods other than HSE06, b and Vzz are from the principal values whose axes lie nearest to HSE06's. An atom's spin is the net spin, in electrons, of all the space that is nearer to it than to any other atom, so a vacancy's is shared among its neighbours. The parts by angular momentum are those within its PAW sphere, which misses much of a diffuse orbital and can take in some of a neighbour's. Places are in Å from the defect's middle. They and the axes are in the Cartesian frame of the primitive cell below. A small v is a vacancy.", "notes": ["In the search this charge was never the lowest, at any Fermi level in the gap, so it would be seen only out of equilibrium, as after light or irradiation.", "The quadrupole coupling of Al may be somewhat too small, through its PAW file."], "structure_in_HSE06": {"in_words": "One Ga lies on a 6-fold site of Al, with 6 O at 1.98 to 2.28 Å. One La lies 0.58 Å from a 6-fold site of Al, with 10 O at 2.13 to 3.04 Å. Those two atoms are 3.31 Å apart.", "atoms_as_element_x_y_z_spin": ["Ga 1.18 -0.72 0.90 0.45", "La -1.18 0.72 -0.90 0.00", "O 3.06 -0.77 1.53 0.11", "O 0.10 -2.25 1.58 0.10", "O -0.14 -1.12 -0.71 0.05", "O 0.26 1.12 1.45 0.12", "O -0.27 2.65 -0.64 0.00", "O -3.32 0.65 -0.62 0.00", "O 2.06 -1.98 -0.76 0.02", "O 1.86 0.71 -0.73 0.04", "O 0.31 0.68 -2.88 0.00", "O -2.04 -0.56 -2.88 0.00", "O -1.95 2.10 -2.87 0.00"]}, "spin_on_all_atoms_by_element": {"HSE06": {"Al": 0.03, "Ga": 0.45, "La": 0.0, "O": 0.53}, "DD-PBE0": {"Al": 0.02, "Ga": 0.46, "La": 0.0, "O": 0.52}, "r²SCAN": {"Al": 0.03, "Ga": 0.44, "La": 0.0, "O": 0.53}, "PBEsol": {"Al": 0.05, "Ga": 0.39, "La": 0.01, "O": 0.55}}, "isotopes": {"⁶⁹Ga": {"I": "3/2", "γ/2π_MHz/T": 10.248, "Q_barn": 0.171, "natural_abundance_percent": 60.108, "tests_on_radicals": {"with s-like spin": {"all_electron_a_in_HSE06_MHz": 1783, "VASP's_error_percent": {"HSE06": -1, "r²SCAN": -3, "PBEsol": 0}}, "with pure p spin": {"all_electron_a_in_HSE06_MHz": -310, "VASP's_error_percent": {"HSE06": 22, "r²SCAN": 31, "PBEsol": 5}}, "VASP's_error_in_b_in_HSE06_percent": -2}}, "¹³⁹La": {"I": "7/2", "γ/2π_MHz/T": 6.061, "Q_barn": 0.2, "natural_abundance_percent": 99.91, "tests_on_radicals": {"with pure d spin": "none", "with s-like spin": {"all_electron_a_in_HSE06_MHz": 2920, "VASP's_error_percent": {"HSE06": -8, "r²SCAN": -11, "PBEsol": -17}}, "VASP's_error_in_b_in_HSE06_percent": -2}}, "¹⁷O": {"I": "5/2", "γ/2π_MHz/T": -5.774, "Q_barn": -0.0256, "natural_abundance_percent": 0.038, "tests_on_radicals": {"with s-like spin": {"all_electron_a_in_HSE06_MHz": -275, "VASP's_error_percent": {"HSE06": 3, "r²SCAN": 15, "PBEsol": 6}}, "with pure p spin": {"all_electron_a_in_HSE06_MHz": -58.8, "VASP's_error_percent": {"HSE06": 5, "r²SCAN": 69, "PBEsol": 19}}, "VASP's_error_in_b_in_HSE06_percent": 2}}, "²⁷Al": {"I": "5/2", "γ/2π_MHz/T": 11.103, "Q_barn": 0.1466, "natural_abundance_percent": 100.0, "tests_on_radicals": {"with s-like spin": {"all_electron_a_in_HSE06_MHz": 640, "VASP's_error_percent": {"HSE06": -1, "r²SCAN": -5, "PBEsol": 0}}, "with pure p spin": {"all_electron_a_in_HSE06_MHz": -118, "VASP's_error_percent": {"HSE06": 4, "r²SCAN": 11, "PBEsol": -4}}, "VASP's_error_in_b_in_HSE06_percent": 0}}}, "about_the_shells": "No symmetry was imposed on the runs. The approximate point group has those of the crystal's operations that keep the nearby atoms within 0.07 Å (0.2 Å in a flexible network, if its bonds match), and the main spins and their couplings within 15%, in HSE06 or on a mesh if one was run. Spins and tensors are averaged over it, since the supercell and its k-point often have less symmetry than the defect. Where they split like nuclei by more than that, the group found is too low. A shell is the nuclei of one element that lie about as far from the defect's middle and whose principal values match within about 5% of the largest, by symmetry or by chance. Its values are their mean, and its place, neighbours and axis are those of one of them. Only the defect's own atoms, those with the most spin and the most strongly coupled are given, and none that lies nearly as close to the defect's image in the next cell. The values are for one frozen structure, whose spin can be gathered on fewer atoms than ESR finds. A real centre that hops or tunnels between like distortions shows their average, and one on another of the host's sites may differ.", "approximate_point_group": "C1", "shells": [{"nucleus": "⁶⁹Ga", "count": 1, "role": "the defect's own and the one with the most spin in HSE06", "place_Å": "1.18 -0.72 0.90", "neighbours": "5 O at 1.98 to 2.26 Å", "spin_on_each_atom": {"HSE06": 0.449, "DD-PBE0": 0.456, "r²SCAN": 0.444, "PBEsol": 0.39}, "spin_in_its_sphere_in_HSE06": {"s": 0.407, "p": 0.02, "d": 0.001}, "isotropic_a_MHz": {"HSE06": 8632, "DD-PBE0": 8851, "r²SCAN": 8507, "PBEsol": 7501}, "axial_b_MHz": {"HSE06": 10.6, "DD-PBE0": 11.8, "r²SCAN": 11.2, "PBEsol": 6.52}, "principal_values_in_HSE06_MHz": [8653, 8622, 8620], "quadrupole_coupling_eQVzz/h_MHz": {"HSE06": -18.0, "DD-PBE0": -17.9, "r²SCAN": -17.6, "PBEsol": -18.4}, "η_in_HSE06": 0.61}, {"nucleus": "¹³⁹La", "count": 1, "role": "the defect's own", "place_Å": "-1.18 0.72 -0.90", "from_the_nearest_atom_with_the_most_spin_Å": 3.31, "neighbours": "10 O at 2.13 to 3.04 Å", "spin_on_each_atom": {"HSE06": 0.002, "DD-PBE0": 0.001, "r²SCAN": 0.004, "PBEsol": 0.006}, "spin_in_its_sphere_in_HSE06": {"f": 0.002}, "isotropic_a_MHz": {"HSE06": 12.3, "DD-PBE0": 10.1, "r²SCAN": 14.6, "PBEsol": 24.8}, "axial_b_MHz": {"HSE06": 0.64, "DD-PBE0": 0.62, "r²SCAN": 0.72, "PBEsol": 0.77}, "principal_values_in_HSE06_MHz": [13.6, 12.0, 11.4], "axis_of_b_in_HSE06": "-0.36 0.79 -0.50"}, {"nucleus": "¹⁷O", "count": 1, "place_Å": "0.26 1.12 1.45", "from_the_nearest_atom_with_the_most_spin_Å": 2.13, "neighbours": "3 Al at 1.82 to 1.94 Å, 1 Ga at 2.13 Å and 1 La at 2.80 Å", "spin_on_each_atom": {"HSE06": 0.121, "DD-PBE0": 0.123, "r²SCAN": 0.12, "PBEsol": 0.114}, "spin_in_its_sphere_in_HSE06": {"s": 0.019, "p": 0.08}, "isotropic_a_MHz": {"HSE06": -180, "DD-PBE0": -185, "r²SCAN": -180, "PBEsol": -163}, "core's_part_of_a_in_HSE06_MHz": 11.4, "axial_b_MHz": {"HSE06": -17.2, "DD-PBE0": -17.7, "r²SCAN": -17.3, "PBEsol": -15.6}, "principal_values_in_HSE06_MHz": [-215, -163, -163], "axis_of_b_in_HSE06": "-0.40 0.91 0.13", "quadrupole_coupling_eQVzz/h_MHz": {"HSE06": 2.37, "DD-PBE0": 2.46, "r²SCAN": 2.18, "PBEsol": 1.87}, "η_in_HSE06": 0.37}, {"nucleus": "¹⁷O", "count": 1, "place_Å": "3.06 -0.77 1.53", "from_the_nearest_atom_with_the_most_spin_Å": 1.98, "neighbours": "3 Al at 1.81 to 1.92 Å and 1 Ga at 1.98 Å", "spin_on_each_atom": {"HSE06": 0.113, "DD-PBE0": 0.114, "r²SCAN": 0.112, "PBEsol": 0.108}, "spin_in_its_sphere_in_HSE06": {"s": 0.018, "p": 0.079}, "isotropic_a_MHz": {"HSE06": -164, "DD-PBE0": -168, "r²SCAN": -163, "PBEsol": -150}, "core's_part_of_a_in_HSE06_MHz": 11.7, "axial_b_MHz": {"HSE06": -17.3, "DD-PBE0": -17.6, "r²SCAN": -17.3, "PBEsol": -15.8}, "principal_values_in_HSE06_MHz": [-199, -147, -147], "axis_of_b_in_HSE06": "0.99 -0.10 0.14", "quadrupole_coupling_eQVzz/h_MHz": {"HSE06": 1.94, "DD-PBE0": 1.96, "r²SCAN": 1.86, "PBEsol": 1.79}, "η_in_HSE06": 0.79}, {"nucleus": "¹⁷O", "count": 1, "place_Å": "0.10 -2.25 1.58", "from_the_nearest_atom_with_the_most_spin_Å": 2.0, "neighbours": "3 Al at 1.79 to 1.91 Å and 1 Ga at 2.00 Å", "spin_on_each_atom": {"HSE06": 0.099, "DD-PBE0": 0.1, "r²SCAN": 0.099, "PBEsol": 0.096}, "spin_in_its_sphere_in_HSE06": {"s": 0.015, "p": 0.069}, "isotropic_a_MHz": {"HSE06": -139, "DD-PBE0": -142, "r²SCAN": -139, "PBEsol": -127}, "core's_part_of_a_in_HSE06_MHz": 10.1, "axial_b_MHz": {"HSE06": -15.0, "DD-PBE0": -15.3, "r²SCAN": -15.1, "PBEsol": -13.8}, "principal_values_in_HSE06_MHz": [-169, -124, -124], "axis_of_b_in_HSE06": "0.57 0.82 -0.12", "quadrupole_coupling_eQVzz/h_MHz": {"HSE06": 1.76, "DD-PBE0": 1.78, "r²SCAN": 1.66, "PBEsol": 1.6}, "η_in_HSE06": 0.7}, {"nucleus": "¹⁷O", "count": 1, "place_Å": "1.86 0.71 -0.73", "from_the_nearest_atom_with_the_most_spin_Å": 2.28, "neighbours": "3 Al at 1.84 to 1.97 Å", "spin_on_each_atom": {"HSE06": 0.036, "DD-PBE0": 0.036, "r²SCAN": 0.035, "PBEsol": 0.038}, "spin_in_its_sphere_in_HSE06": {"s": 0.005, "p": 0.022}, "isotropic_a_MHz": {"HSE06": -47.1, "DD-PBE0": -46.7, "r²SCAN": -47.1, "PBEsol": -49.0}, "core's_part_of_a_in_HSE06_MHz": 3.21, "axial_b_MHz": {"HSE06": -5.03, "DD-PBE0": -5.08, "r²SCAN": -4.9, "PBEsol": -4.93}, "principal_values_in_HSE06_MHz": [-57.2, -42.1, -42.0], "axis_of_b_in_HSE06": "-0.18 -0.55 0.82", "quadrupole_coupling_eQVzz/h_MHz": {"HSE06": 2.93, "DD-PBE0": 2.96, "r²SCAN": 2.77, "PBEsol": 2.64}, "η_in_HSE06": 0.47}, {"nucleus": "¹⁷O", "count": 1, "place_Å": "-0.14 -1.12 -0.71", "from_the_nearest_atom_with_the_most_spin_Å": 2.12, "neighbours": "2 Al at 1.79 to 1.90 Å, 1 Ga at 2.12 Å and 1 La at 2.13 Å", "spin_on_each_atom": {"HSE06": 0.046, "DD-PBE0": 0.046, "r²SCAN": 0.044, "PBEsol": 0.046}, "spin_in_its_sphere_in_HSE06": {"s": 0.004, "p": 0.03}, "isotropic_a_MHz": {"HSE06": -40.3, "DD-PBE0": -40.7, "r²SCAN": -40.5, "PBEsol": -38.4}, "core's_part_of_a_in_HSE06_MHz": 4.88, "axial_b_MHz": {"HSE06": -6.85, "DD-PBE0": -6.98, "r²SCAN": -6.47, "PBEsol": -6.33}, "principal_values_in_HSE06_MHz": [-54.0, -33.4, -33.4], "axis_of_b_in_HSE06": "0.50 0.29 0.81", "quadrupole_coupling_eQVzz/h_MHz": {"HSE06": 3.72, "DD-PBE0": 3.75, "r²SCAN": 3.71, "PBEsol": 3.7}, "η_in_HSE06": 0.66}, {"nucleus": "²⁷Al", "count": 1, "place_Å": "3.53 0.75 -1.50", "from_the_nearest_atom_with_the_most_spin_Å": 3.67, "neighbours": "6 O at 1.84 to 1.98 Å", "spin_on_each_atom": {"HSE06": 0.002, "DD-PBE0": 0.002, "r²SCAN": 0.002, "PBEsol": 0.002}, "spin_in_its_sphere_in_HSE06": {"s": 0.001}, "isotropic_a_MHz": {"HSE06": 7.39, "DD-PBE0": 6.35, "r²SCAN": 7.85, "PBEsol": 12.4}, "axial_b_MHz": {"HSE06": 0.36, "DD-PBE0": 0.36, "r²SCAN": 0.34, "PBEsol": 0.35}, "principal_values_in_HSE06_MHz": [8.11, 7.22, 6.83], "axis_of_b_in_HSE06": "0.92 -0.01 -0.39", "quadrupole_coupling_eQVzz/h_MHz": {"HSE06": -2.82, "DD-PBE0": -2.85, "r²SCAN": -2.67, "PBEsol": -2.65}, "η_in_HSE06": 0.97}], "agreement_between_methods": {"about": "Each is against HSE06. The overlap is 1 − Σ|s − s′|/Σ(|s| + |s′|) over all atoms, and is 1 where their spins are the same. The counts and the mean are over the shells above that have a principal value of 5 MHz or more in HSE06, and the mean is of the changes' sizes, in the principal value whose axis lies nearest to that of HSE06's largest.", "DD-PBE0": {"overlap_of_the_atoms'_spins": 0.99, "shells_with_the_same_sign_of_a": "8 of 8", "same_strongest_shell": true, "mean_change_in_the_largest_principal_value_percent": 5}, "r²SCAN": {"overlap_of_the_atoms'_spins": 0.99, "shells_with_the_same_sign_of_a": "8 of 8", "same_strongest_shell": true, "mean_change_in_the_largest_principal_value_percent": 3}, "PBEsol": {"overlap_of_the_atoms'_spins": 0.93, "shells_with_the_same_sign_of_a": "8 of 8", "same_strongest_shell": true, "mean_change_in_the_largest_principal_value_percent": 25}}, "host_crystal": {"space_group": "R-3c", "primitive_cell_Å": ["-4.7596 0.0000 0.0000", "2.3798 -4.1219 0.0000", "-2.3798 1.3740 4.3321"], "supercell_matrix": [[-2, -3, -1], [0, 2, -1], [3, 0, -1]], "nearest_image_Å": 12.7}, "run_times": ["a rough start in PBEsol or PBEsol+U, an HSE06 relaxation, and the couplings in HSE06 and then in the three other methods, in VASP (190 atoms): 6,153 s on 16 vCPUs (Intel Xeon)."]}